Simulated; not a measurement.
{"formula": "Y3Ru8B6", "space_group": "Fmmm", "property": "Mössbauer parameters", "of": {"nucleus": "99Ru"}, "method": {"name": "r²SCAN", "program": "dft", "known_error": "In our tests its isomer shifts missed 11 measured ones by 0.06 mm/s on average, of a range of 1.9."}, "notes": ["The parameters are for atoms at rest. Velocities are for the γ ray of 89.4 keV. The coupling is eQVzz, for the excited level's tabulated quadrupole moment Q of +231 mb (Stone, IAEA, INDC(NDS)-0833, 2021). A site's number counts its element's sites in the structure's order.", "The hyperfine field rests on the calculated magnetic order, leaves out its orbital and dipolar parts, which can be as large, and isn't given as a value. In our tests on two oxides, with parallel spins, it was 0.9 and 2.9 times the measured one.", "The isomer shift is against Ru metal, from the density at the nucleus by a straight line that is fitted to the measured shifts of 11 sites. Four of those are complex ions, which we calculated in salts of our own choice. We haven't compared this nucleus's calculated couplings with measured ones.", "The gradients are those of the magnetic state, whose order, uneven filling of the orbitals or slight distortion can give a site a gradient or an asymmetry that the structure's symmetry forbids."], "caution": "The crystal's structure or ground state is in some doubt; see the notes after the results.", "structure": {"cell": {"a": 5.485, "b": 9.466, "c": 17.525}, "sites": [["Y", "4a", 0, 0, 0], ["Y", "8i", 0, 0, 0.1807], ["Ru", "8f", 0.25, 0.25, 0.25], ["Ru", "8i", 0, 0, 0.4163], ["Ru", "16j", 0.25, 0.25, 0.0877], ["B", "8h", 0, 0.3234, 0], ["B", "16m", 0, 0.1582, 0.3269]], "relaxed_in": "r²SCAN", "starting_structure": "a guess, made by putting other elements into another crystal's structure, and relaxing or resizing it with learned potentials"}, "values": {"sites": {"Ru1": {"isomer_shift_mm_per_s": 0.0, "quadrupole_coupling_mm_per_s": 1.02, "Vzz_1e21_V_per_m2": 13.1, "asymmetry": 0.65, "Vzz_axis": "along b", "contact_hyperfine_field_T": null}, "Ru2": {"isomer_shift_mm_per_s": -0.13, "quadrupole_coupling_mm_per_s": 0.66, "Vzz_1e21_V_per_m2": 8.57, "asymmetry": 0.51, "Vzz_axis": "along a", "contact_hyperfine_field_T": null}, "Ru3": {"isomer_shift_mm_per_s": -0.17, "quadrupole_coupling_mm_per_s": 0.58, "Vzz_1e21_V_per_m2": 7.45, "asymmetry": 0.52, "Vzz_axis": "at 87° to its shortest bond (to B)", "contact_hyperfine_field_T": null}}, "mean_isomer_shift_mm_per_s": -0.12}, "ground_state": {"method": "r²SCAN", "program": "dft", "energy_above_hull_meV_per_atom": 11, "magnetic_order": "ferromagnetic", "kind_of_order_is_decided_in_this_method": false}, "notes_on_the_results": {"notes": ["At Ru1 the calculation gives a contact hyperfine field of +0.4 T, counted as positive along the crystal's net spin moment.", "At Ru2 the calculation gives a contact hyperfine field of −2.9 T, counted as positive along the crystal's net spin moment.", "At Ru3 the calculation gives a contact hyperfine field of −2.9 T, counted as positive along the crystal's net spin moment.", "By Löwdin's projections, Ru1's d orbitals hold 7.31 electrons, and dxy + dx²−y² − (dxz + dyz)/2 − dz² is −0.32, with z along the axis of Vzz; Ru2's d orbitals hold 7.26 electrons, and dxy + dx²−y² − (dxz + dyz)/2 − dz² is −0.26, with z along the axis of Vzz; Ru3's d orbitals hold 7.24 electrons, and dxy + dx²−y² − (dxz + dyz)/2 − dz² is −0.32, with z along the axis of Vzz. These counts move charge from anions to cations, so they compare only between sites with like neighbours, and to about 0.03 electron. A positive imbalance makes Vzz more positive, but uneven p orbitals, which aren't counted, often outweigh it.", "The remaining notes are on the crystal's structure and ground state.", "The magnetic order is undecided, since the lowest states are too close to rank with confidence. DFT often gives a metal weak moments that the real one lacks, so this one's may not be real."]}, "run_times": {"this_property": ["r²SCAN single point with electric field gradients, 2 runs (17 atoms, spin-polarised): 51 s (384 k-points) and 72 s (864 k-points) on 16 vCPUs (AMD EPYC).", "r²SCAN single point (17 atoms, 384 k-points, spin-polarised): 71 s on 16 vCPUs (AMD EPYC).", "Together these used 52 vCPU-minutes."]}}